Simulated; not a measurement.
{"formula": "V2Rh2Au", "space_group": "P4/mbm", "property": "electric field gradients and quadrupole couplings", "method": {"name": "r²SCAN", "program": "dft", "known_error": "These runs use the DFT code's usual PAW data, as the ground state did."}, "notes": ["The gradients are for atoms at rest. Vzz is the tensor's principal value of largest size. A coupling is the size of eQVzz/h, for the isotope's tabulated quadrupole moment Q (Stone, IAEA, INDC(NDS)-0833, 2021).", "Spin–orbit coupling is left out, which can move the gradients at and beside Au. In our tests it moved some heavy elements' by next to nothing, and Bi's in Bi₂Se₃ by over half.", "The remaining notes are on the crystal's structure and ground state.", "r²SCAN can give a metal moments that are too large, or that the real one lacks, and can choose the wrong order."], "caution": "Some of these results are doubtful; see the notes after them.", "values": {"sites": {"V": {"Vzz_1e21_V_per_m2": 4.7, "asymmetry": 0.42, "isotope": "51V", "quadrupole_coupling_size_MHz": 5.91, "highest_NQR_line_MHz": 1.24}, "Rh": {"Vzz_1e21_V_per_m2": -1.3, "asymmetry": 0.66}, "Au": {"Vzz_1e21_V_per_m2": 7.19, "asymmetry": 0.0, "Vzz_axis": "along c (towards a neighbouring Au)", "isotope": "197Au", "quadrupole_coupling_size_MHz": 95.1, "highest_NQR_line_MHz": 47.6}}}, "structure": {"cell": {"a": 7.276, "c": 2.774}, "sites": [["V", "4g", 0.1628, 0.6628, 0], ["Rh", "4h", 0.3671, 0.8671, 0.5], ["Au", "2b", 0, 0, 0.5]], "relaxed_in": "r²SCAN", "starting_structure": "a calculated one from the Alexandria database"}, "ground_state": {"method": "r²SCAN", "program": "dft", "energy_above_hull_meV_per_atom": 81, "magnetic_order": "antiferromagnetic"}, "notes_on_the_results": {"notes": ["By Löwdin's projections in the DFT code, Au's d orbitals hold 9.65 electrons, and dxy + dx²−y² − (dxz + dyz)/2 − dz² is −0.03, with z along the axis of Vzz. These counts move charge from anions to cations, so they compare only between sites with like neighbours, and to about 0.03 electron. A positive imbalance makes Vzz more positive, but uneven p orbitals, which aren't counted, often outweigh it.", "The gradient at Au is less sure than the known error says. Those of linear gold(I) were 11 to 38% too small, and those of square-planar gold(III) up to 1.9 mm/s off, most of all where the measured one is near zero.", "At V and Rh, a coarser mesh of k-points may change the gradient by up to a quarter, or by 0.04 × 10²¹ V/m² where it is small.", "The gradients are those of the magnetic state, whose order, uneven filling of the orbitals or slight distortion can give a site a gradient or an asymmetry that the structure's symmetry forbids. Where it makes a site's atoms differ, the largest is given. Vzz runs from +6.35 to +7.19 at Au. An NQR line leaves out the hyperfine field of that order, which would split it."]}, "run_times": {"this_property": ["r²SCAN single point with electric field gradients (20 atoms, 650 k-points, spin-polarised): 2.2 min on 16 vCPUs (Intel Xeon).", "r²SCAN single point with electric field gradients on a coarser k-mesh as a check (20 atoms, 288 k-points, spin-polarised): 57 s on 16 vCPUs (Intel Xeon).", "r²SCAN single point (20 atoms, 288 k-points, spin-polarised): 57 s on 16 vCPUs (AMD EPYC).", "Together these used 66 vCPU-minutes."]}}